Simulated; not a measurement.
{"material": "amorphous Ta₈₉Hf₁₁ oxide", "nominal_atomic_percent": {"Hf": 3.19, "O": 70.97, "Ta": 25.83}, "how_its_cells_were_made": "The learned potential PET-MAD-S 1.6 cooled 6 melts of about 100 atoms (starting temperature 3800 to 4500 K) at 84 to 99 K/ps, with its pressure corrected to DFT's, to 45% of their starting temperature, and then to 300 K in a few ps. VASP, in r²SCAN+rVV10 without spin, then relaxed each glass's atoms and volume at 0 K. Springs kept the hot anions from pairing. So fast a quench leaves more disorder than a real glass has, and the composition may really crystallise or unmix.", "cells": 6, "density": {"method": "The volume that VASP's r²SCAN+rVV10 gave after the learned potential's quench.", "known_error": "It was 4% from the measured density (root mean square) in 45 oxide glasses and dense films.", "g_per_cm3": 7.62}, "thermal_conductivity": {"method": "Calculated by the harmonic theory of Allen and Feldman, in r²SCAN+rVV10 without spin, by our plane-wave PAW DFT code. That relaxed each cell's atoms again at its volume, to 0.003 eV/Å, and found its force constants by perturbation theory, at 500 eV and Γ. They were interpolated to 4×4×4 wavevectors, with the long-ranged forces of the Born charges. A mode's diffusivity sums its couplings to the others by the heat flux, and we gave that sum's delta function a Gaussian's standard deviation of 1.1 meV, which is four spacings of the lower half of the modes. The modes have Bose–Einstein statistics, and the structure is frozen at every temperature. Anharmonicity, the long free paths of sound waves, any electrons' heat and a film's interfaces are left out.", "known_error": "It usually reads low, and it failed its check on films. For about 55 bulk oxide glasses at room temperature, it gave a median 0.8 of the measured value, and 0.65 to 1.1 for eight in ten. About a quarter of those were measured as diffusivities, which we multiplied by our own heat capacities. For 19 oxide and nitride films the median was 0.8 too, but that range was 0.5 to 1.6, and it predicted the changes between one laboratory's films no better than assuming none. In–Zn and In–Ga–Zn oxides read 0.45 to 0.75, and no oxide of Hf or Zr could be checked. Other temperatures are nearly unchecked, and the cold values can be much lower still, as Si₃N₄'s was at 100 K.", "numerical_tests": "In tests on three to fourteen oxide cells each, other k-points, a higher cutoff or HSE06 moved the value at 300 K by under 2%. Twice the atoms moved Al₂O₃'s by 2%, and SiO₂'s by −1 ± 8%. VASP's force constants, with our own sum, agreed within 3% in two cells.", "cautions": ["Some of these results are doubtful; see the notes after them."], "at_300_k_w_per_m_k": 0.651, "its_standard_error_over_the_cells": 0.01, "by_cell_at_300_k_w_per_m_k": {"1": 0.669, "2": 0.602, "3": 0.641, "4": 0.695, "5": 0.68, "6": 0.618}, "thermal_diffusivity_at_300_k_mm2_per_s": 0.296, "by_temperature_w_per_m_k": {"100 K": 0.347, "150 K": 0.461, "200 K": 0.544, "250 K": 0.605, "300 K": 0.651, "400 K": 0.712, "500 K": 0.748, "600 K": 0.77}, "notes_on_the_results": {"cautions": ["In cell 6, some interpolated modes away from Γ are imaginary, and are left out."]}}, "minimum_thermal_conductivity": {"method": "Cahill and Pohl's formula, for comparison, with the speeds of sound from Voigt's averages of VASP's r²SCAN+rVV10 elastic constants. For those a learned potential proposed how the ions follow a strain.", "known_error": "For about 75 oxides and nitrides, the value at 300 K was a median 1.0 times the measured one, and 0.7 to 1.6 for eight in ten. Such cells' Young's moduli average about a fifth under the measured ones, so the speeds are probably a tenth low.", "longitudinal_and_transverse_speeds_km_per_s": [3.88, 2.14], "at_300_k_w_per_m_k": 0.73, "at_high_temperature_w_per_m_k": 0.78}, "thermodynamics": {"method": "Our harmonic sums over the same r²SCAN+rVV10 modes of our DFT code, at constant volume.", "known_error": "They weren't checked against measurements. They leave out anharmonicity, expansion, the glass transition and the configurational entropy.", "heat_capacity_j_per_g_k": {"100 K": 0.127, "150 K": 0.184, "200 K": 0.229, "250 K": 0.263, "300 K": 0.289, "400 K": 0.323, "500 K": 0.344, "600 K": 0.356}, "vibrational_entropy_at_300_k_j_per_k_and_mole_of_atoms": 20.6, "zero_point_energy_mev_per_atom": 71.3}, "vibrations": {"method": "Our sums over the same harmonic r²SCAN+rVV10 modes and Allen–Feldman diffusivities of our DFT code, with the cells pooled. A participation ratio is 1 where all atoms share a mode's energy equally.", "known_error": "They weren't checked against measurements. In four cells of various glasses, VASP's wavenumbers agreed within about 5 cm⁻¹ (root mean square). So small a cell describes the lowest band poorly, and overstates a localised mode's participation ratio.", "columns": ["per cent of the modes", "their mean diffusivity in mm²/s", "per cent of the conductivity at 300 K", "their mean participation ratio at Γ", "per cent of the infrared intensity at Γ, by the Born charges of every cell"], "by_wavenumber_per_cm": {"0 to 100": [11.7, 0.482, 25.5, 0.26, 0.7], "100 to 200": [17.9, 0.316, 24.9, 0.35, 4.2], "200 to 300": [15.6, 0.276, 17.4, 0.38, 13.2], "300 to 400": [13.3, 0.259, 12.6, 0.33, 12.9], "400 to 500": [12.0, 0.185, 7.1, 0.25, 11.1], "500 to 600": [7.5, 0.173, 3.4, 0.16, 16.2], "600 to 700": [9.0, 0.24, 4.7, 0.2, 26.6], "700 to 800": [4.2, 0.223, 1.7, 0.18, 9.3], "800 to 900": [4.3, 0.339, 1.9, 0.21, 3.4], "900 to 1000": [4.0, 0.186, 0.8, 0.15, 2.1], "1000 to 1100": [0.5, 0.04, 0.0, 0.07, 0.2]}}, "dielectric_response": {"method": "Perturbation theory in r²SCAN+rVV10 by our DFT code, on a shifted 2×2×2 mesh, with the ions' part from the harmonic modes at Γ. One soft mode can dominate that part in a cell, so these are medians over every cell.", "known_error": "These weren't themselves checked against measurements. In 356 oxide cells both constants were a median 2% above those of a method in VASP, whose static constant erred by about 25% against measured oxides. That one was 1.6 to 1.8 times too high for five of nine films with much La or Zr, and only 0.4 to 0.6 of the four highest measured constants, those of Nb₂O₅, SrTa₂O₆, LaLuO₃ and a bismuth borate.", "electronic_dielectric_constant": 4.22, "static_dielectric_constant": 18.6, "mean_born_charges_e": {"Hf": 5.26, "O": -2.47, "Ta": 6.14}}, "run_times": ["r²SCAN+rVV10 relaxation, perturbation theory with a field and Allen–Feldman sums in our DFT code, 6 runs (100 to 103 atoms): 470 to 742 s each on 16 vCPUs (AMD EPYC)."]}